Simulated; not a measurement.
{"formula": "Ca2IrSi2", "space_group": "C2/m", "property": "relaxed structure and formation energy", "method": {"name": "r²SCAN", "program": "dft", "known_error": "On alloys and other crystals with few anions or none in our tests, it missed measured formation enthalpies by 0.05 eV per atom and volumes by 1.5% on average. Its competing phases and elements may have used any of our builds. Put on one zero, their energies agreed within 0.13 meV per atom in nine of ten, but about one magnetic run in fifty ended in another state."}, "notes": ["A learned potential took the relaxation's first steps, and DFT finished it. No distortion of lower symmetry was looked for, except any that an order of spins or orbitals brings, so the crystal may be unstable against one.", "The values with spin–orbit coupling rest on a further run, with no atom moved. All the others leave it out.", "The hull is built from a list of measured and predicted phases of these elements, in the same method. Most of those were relaxed by a learned potential and then loosely by DFT, which in a few left the potential's cell as it was.", "In our tests the cohesive energies of 22 transition metals missed by 0.4 eV per atom on average, and a compound carries its elements' errors in proportion.", "The states at the Fermi level are averaged over about 0.1 eV.", "A label such as Ca1 counts that element's sites, in the structure's order.", "The formation energy is relative to fcc Ca, fcc Ir and diamond Si.", "Our list of phases has no other structure of this formula, so none was compared."], "values": {"formation_energy_eV_per_atom": -0.772, "energy_above_hull_meV_per_atom": 25, "cohesive_energy_eV_per_atom": 4.9, "band_gap_eV": 0.0, "states_at_fermi_level_per_eV_per_atom": 0.35, "unenhanced_sommerfeld_coefficient_mJ_per_K2_per_mol_of_atoms": 0.82, "density_g_per_cm3": 5.33, "volume_Å3_per_atom": 20.48, "magnetic_order": "none", "formation_energy_with_spin_orbit_eV_per_atom": -0.765, "band_gap_with_spin_orbit_eV": 0.0, "states_at_fermi_level_with_spin_orbit_per_eV_per_atom": 0.35, "dimensions_of_bonding": 3, "is_polar": false, "nearest_neighbours_Å": {"Ir–Si": 2.39, "Si–Si": 2.48, "Ca–Si": 2.93}, "neighbours": {"Ca1": "7 Si at 2.99 to 3.43 Å, 4 Ir (1 at 3.09, 2 at 3.16 and 1 at 3.20 Å) and 5 Ca at 3.54 to 3.78 Å", "Ca2": "6 Si at 2.93 to 3.37 Å, 2 Ir at 3.32 Å and 7 Ca at 3.51 to 3.78 Å", "Ir": "4 Si (1 at 2.39, 2 at 2.41 and 1 at 2.50 Å), 6 Ca at 3.09 to 3.32 Å and 2 Ir at 3.16 Å", "Si1": "3 Ir (1 at 2.39 and 2 at 2.41 Å), 5 Ca (1 at 2.93, 2 at 3.05 and 2 at 3.22 Å) and 1 Si at 2.97 Å [1 more Ca at 3.43 Å]", "Si2": "1 Si at 2.48 Å, 1 Ir at 2.50 Å (Si–Si–Ir 123°) and 7 Ca (4 at 2.99, 2 at 3.06 and 1 at 3.37 Å)"}, "lowest_mixture_of_other_formulas": [{"formula": "Ca3Ir4Si4", "space_group": "I-43m", "share_of_atoms": 0.55, "formation_energy_eV_per_atom": -0.969, "structure_is_from": "the Materials Project"}, {"formula": "CaSi", "space_group": "Cmcm", "share_of_atoms": 0.25, "formation_energy_eV_per_atom": -0.609, "structure_is_from": "the Materials Project"}, {"formula": "Ca5Si3", "space_group": "I4/mcm", "share_of_atoms": 0.2, "formation_energy_eV_per_atom": -0.564, "structure_is_from": "the Materials Project"}], "energy_above_that_mixture_meV_per_atom": 25}, "structure": {"cell": {"a": 10.921, "b": 4.253, "c": 10.206, "beta": 120.22}, "sites": [["Ca", "4i", 0.0096, 0, 0.1785], ["Ca", "4i", 0.1858, 0, 0.6065], ["Ir", "4i", 0.2747, 0, 0.1255], ["Si", "4i", 0.3447, 0, 0.9385], ["Si", "4i", 0.4986, 0, 0.3777]], "relaxed_in": "r²SCAN", "before_relaxation": {"source": "a calculated one from the Open Quantum Materials Database", "space_group": "C2/m", "cell": {"a": 10.905, "b": 4.271, "c": 10.227, "beta": 120.14}, "sites": [["Ca", "4i", 0.01, 0, 0.1795], ["Ca", "4i", 0.1865, 0, 0.6067], ["Ir", "4i", 0.2746, 0, 0.1264], ["Si", "4i", 0.3482, 0, 0.9395], ["Si", "4i", 0.4993, 0, 0.3781]]}}, "notes_on_the_results": {"notes": ["The relaxed crystal is itself among the listed phases, one from OQMD.", "No lower state came from starting with parallel or opposed spins."]}, "run_times": {"relaxation_and_ground_state": ["The learned potential PET-MAD, first guess at the structure, which DFT may not use (10 atoms): 15 s on 4 vCPUs (AMD EPYC).", "r²SCAN single point, 2 runs (10 atoms): 10 s (160 k-points, light settings) and 14 s (72 k-points, spin-polarised) on 4 vCPUs (AMD EPYC).", "r²SCAN single point, 8 runs: from 8 s (10 atoms, 160 k-points, spin-polarised, light settings) to 16 s (20 atoms, 80 k-points, spin-polarised, light settings) on 16 vCPUs (AMD EPYC), summing to 89 s.", "r²SCAN relaxation (10 atoms, 225 k-points, 6 steps): 13 s on 16 vCPUs (AMD EPYC).", "r²SCAN single point with band energies (10 atoms, 240 k-points, bands at 315 k-points): 18 s on 16 vCPUs (AMD EPYC).", "r²SCAN single point with density of states (10 atoms, 108 k-points, 864-point k-mesh for the density of states): 7 s on 16 vCPUs (AMD EPYC).", "r²SCAN+SOC single point with density of states (10 atoms, 108 k-points, 864-point k-mesh for the density of states): 37 s on 16 vCPUs (AMD EPYC).", "Together these used 46 vCPU-minutes."]}}